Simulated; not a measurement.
{"material": "amorphous SiO₂/largely crystalline HfO₂ with an oxide layer of 75% Zr and 25% Pb", "family": "dipole layers between amorphous silica and largely crystalline hafnia", "design": {"dopant": "Zr", "codopant": "Pb", "share": 25}, "added_cations_1e14_per_cm2": {"Pb": 1.81, "Zr": 5.44}, "method": "Learned potentials made this structure. NEP89 quenched the two films, and PET-MAD relaxed them, and then, with every mass set to 25 u, melted the middle of the stack at 5000 K, held it at 3200 K for 4.5 ps, cooled it to 1400 K in 9 ps and then to 100 K, and relaxed it. r²SCAN at 500 eV (PAW, Γ point, dipole correction) then relaxed it for up to 12 steps, towards 0.12 eV/Å. Atoms tagged 0 stayed where the potentials put them, and those tagged 2 moved as one body. The undoped stacks' and crystalline oxides' values were calculated beforehand in the DFT code, with the same PAW files. A threshold shift is the vacuum step of a blank, which is the same stack with a layer of HfO₂, less this stack's.", "check_against_measurements": "This method missed its check: for six elements, differences between mean shifts were 0.32 V off, where 0.25 was allowed and predicting no change gives 0.44. That supports a large change's direction, and not its size. The other quantities are unchecked. No measured shift was compared for Pb. No measured shift was compared for Zr.", "limits": "There is no silicon channel, gate metal or fixed charge, and the layer was put at the interface by hand. The potentials have no explicit long-range electrostatics. PET-MAD's energies favour large dipoles more than r²SCAN's do, so it probably exaggerates differences between layers. The slab's free faces can set its gap. The melt's height is fixed by an assumed volume for each oxide, which the added thickness mostly repeats.", "note": "This is one small glass. Its step scatters from glass to glass by 0.6 to 1.2 V, depending on the layer, so only the mean of many is a prediction. A state's shares are as the DFT code divides it among the atoms, and another division would give other shares.", "zero_of_the_shifts": "The blank only adds HfO₂ to HfO₂, which should shift nothing, yet its vacuum step lies 0.26 ± 0.05 V from that of the stack with no layer, for an unknown cause. So the zero of these shifts is unsure by about that much, and those from the blank were mostly more negative than the measured ones. This layer's mean shift is negative from the blank and positive from the stack with no layer, so the calculation doesn't show which way it moves a threshold.", "threshold_shift_of_all_cells_V": {"mean": -0.246, "standard_error": 0.059, "cells": 128, "mean_from_the_stack_with_no_layer": 0.019}, "r2SCAN": {"vacuum_step_hafnia_less_silica_eV": -1.27, "slab_gap_eV": 4.136, "highest_filled_state_shares": {"O": 0.75, "Si": 0.02, "Hf": 0.01, "Pb": 0.2, "Zr": 0.01}, "lowest_empty_state_shares": {"O": 0.38, "Si": 0.0, "Hf": 0.49, "Pb": 0.0, "Zr": 0.12}, "threshold_shift_V": -0.274, "largest_force_left_eV_per_angstrom": 0.087, "dopants": {"Pb": {"effective_coordination_number": 3.79, "oxygen_bond_angstrom": 2.375, "share_of_its_oxygens_on_Si": 0.71, "share_of_its_oxygens_on_Hf": 0.29}, "Zr": {"effective_coordination_number": 5.52, "oxygen_bond_angstrom": 2.093, "share_of_its_oxygens_on_Si": 0.2, "share_of_its_oxygens_on_Hf": 0.77}}, "Si_O_Si_bridges": 41, "oxygens_on_one_Si": 15, "O_O_bonds": 0}, "structure_from_the_learned_potentials": {"cell_angstrom": [10.5, 10.5, 29.0], "elements": "O Si Si Si O O O Si O O O O O O O Si O O Si Si O O Si O O Si O O Si O Si O Si O Si O O O Si O O O O O Si Si O O O Si O O O O Si O O Si O O O O O Si O Si O Si Si Si O O O O O Hf O Hf O O Hf Hf Hf Hf Hf O O O Hf O O O O Hf O Hf O O O O O O O O O O O O O Hf O Hf Hf O Hf Hf O O O O Hf Hf O O O Hf O O Hf O Hf Hf Hf O O O Hf O O O O Hf O O O O Pb Zr Zr O Pb O O O O O O O O O O Zr Zr Zr O Zr", "tags": "1110101001101010110001001000111010000111111011110110101010000101001110101111211111112121212222212212122212221221222111112111222111222211221221211111111111111111111111", "positions_angstrom": [[9.936, 0.568, 11.716], [6.294, 9.928, 10.054], [4.872, 7.113, 14.723], [6.634, 8.382, 7.313], [6.268, 6.28, 15.215], [3.826, 2.789, 8.628], [5.272, 0.692, 9.827], [9.465, 2.589, 8.081], [0.504, 2.255, 7.617], [9.35, 6.788, 10.887], [2.235, 5.846, 12.418], [0.215, 10.23, 7.574], [7.648, 0.016, 10.689], [9.564, 5.928, 5.893], [5.735, 8.77, 11.073], [0.152, 10.073, 5.939], [0.086, 3.05, 11.384], [8.178, 4.432, 10.648], [8.408, 1.641, 5.644], [4.251, 2.934, 7.088], [5.741, 6.997, 7.315], [1.599, 1.293, 12.654], [5.97, 5.375, 7.236], [7.142, 5.053, 6.172], [3.307, 7.948, 14.884], [5.689, 0.572, 5.906], [8.088, 7.968, 6.77], [10.138, 7.206, 8.204], [8.968, 3.073, 11.03], [5.028, 7.2, 13.064], [6.631, 4.646, 10.243], [8.391, 1.663, 7.279], [4.601, 2.226, 10.008], [6.766, 9.087, 8.755], [2.854, 0.858, 5.952], [1.548, 0.157, 5.279], [4.211, 0.313, 5.236], [1.26, 1.015, 9.843], [10.279, 7.555, 9.776], [7.914, 6.535, 13.248], [5.775, 3.284, 10.524], [4.901, 3.308, 16.552], [3.811, 7.091, 10.716], [4.683, 4.481, 6.789], [9.046, 9.864, 11.156], [5.236, 7.267, 11.477], [8.767, 8.841, 12.369], [9.06, 2.262, 9.607], [3.076, 2.492, 6.026], [7.822, 6.538, 14.894], [1.311, 7.211, 10.147], [6.43, 4.784, 8.671], [9.87, 9.12, 9.975], [9.149, 4.119, 7.684], [9.122, 7.251, 12.447], [2.651, 0.53, 7.562], [5.437, 8.597, 15.332], [9.586, 7.378, 6.67], [9.504, 0.503, 5.245], [8.792, 3.213, 5.245], [6.974, 1.133, 5.055], [3.578, 2.222, 11.233], [6.045, 9.573, 6.4], [0.704, 1.519, 11.326], [5.433, 1.809, 6.942], [8.686, 4.574, 6.19], [7.266, 0.378, 14.574], [6.462, 3.141, 16.819], [2.333, 7.142, 11.399], [1.196, 0.878, 8.196], [8.14, 2.516, 12.301], [10.424, 8.464, 5.773], [8.365, 7.927, 20.311], [1.428, 0.48, 16.574], [8.353, 2.676, 20.191], [6.604, 8.903, 19.77], [10.122, 1.325, 22.13], [1.391, 6.752, 18.552], [4.849, 7.911, 20.285], [5.03, 2.676, 20.182], [3.168, 4.311, 19.812], [8.558, 1.362, 18.586], [1.342, 1.787, 18.277], [9.77, 8.972, 16.388], [6.622, 5.104, 23.518], [9.895, 2.884, 18.011], [4.873, 9.056, 23.883], [2.842, 5.455, 17.952], [4.873, 7.688, 22.412], [2.785, 8.309, 18.002], [3.117, 3.853, 21.932], [6.622, 6.572, 22.124], [10.125, 3.853, 21.935], [10.121, 5.102, 23.521], [3.12, 1.324, 22.127], [4.595, 1.407, 18.602], [4.869, 3.807, 23.883], [1.374, 9.052, 23.884], [5.1, 10.352, 19.744], [10.121, 6.572, 22.128], [10.426, 5.394, 18.007], [1.374, 3.806, 23.895], [1.371, 0.995, 23.945], [8.372, 0.999, 23.944], [1.374, 8.18, 20.21], [8.368, 6.25, 23.942], [6.629, 3.851, 21.935], [4.873, 0.997, 23.937], [4.895, 5.246, 19.889], [4.872, 2.438, 22.411], [6.629, 9.101, 21.929], [8.253, 1.974, 14.18], [1.371, 7.687, 22.41], [1.37, 6.249, 23.942], [8.372, 7.689, 22.41], [10.222, 4.294, 16.307], [3.891, 5.706, 14.961], [4.564, 0.121, 16.933], [1.246, 5.407, 15.566], [8.092, 10.387, 19.822], [10.122, 10.349, 23.515], [3.312, 9.155, 19.791], [1.481, 3.057, 16.55], [3.013, 0.257, 14.572], [3.123, 6.573, 22.128], [6.624, 10.353, 23.514], [10.124, 9.102, 21.928], [1.258, 2.808, 20.145], [6.644, 4.34, 19.914], [8.379, 5.279, 20.122], [1.371, 2.44, 22.419], [8.374, 2.442, 22.417], [3.121, 10.349, 23.514], [8.377, 3.807, 23.894], [10.095, 2.464, 14.83], [10.416, 0.484, 19.043], [3.121, 5.102, 23.519], [6.625, 1.324, 22.124], [7.342, 3.109, 15.484], [4.873, 6.249, 23.945], [8.375, 9.056, 23.885], [3.162, 4.328, 16.248], [3.121, 9.101, 21.927], [0.979, 8.537, 15.505], [10.401, 7.008, 13.362], [8.326, 8.008, 15.492], [3.462, 10.331, 12.431], [2.95, 9.501, 16.156], [9.886, 9.194, 19.867], [6.604, 1.627, 17.632], [3.898, 4.13, 12.673], [3.16, 2.881, 18.346], [8.825, 5.42, 15.505], [2.754, 0.471, 19.062], [10.267, 8.147, 18.114], [8.74, 0.116, 16.865], [7.044, 4.1, 17.956], [6.127, 5.999, 10.982], [1.41, 5.459, 20.109], [2.133, 8.379, 12.423], [6.818, 8.822, 17.85], [6.476, 9.947, 16.237], [10.016, 4.254, 19.795], [1.672, 6.9, 14.214], [2.869, 3.207, 14.455], [1.603, 1.728, 14.783]]}, "structure_after_r2SCAN": {"cell_angstrom": [10.5, 10.5, 29.0], "elements": "O Si Si Si O O O Si O O O O O O O Si O O Si Si O O Si O O Si O O Si O Si O Si O Si O O O Si O O O O O Si Si O O O Si O O O O Si O O Si O O O O O Si O Si O Si Si Si O O O O O Hf O Hf O O Hf Hf Hf Hf Hf O O O Hf O O O O Hf O Hf O O O O O O O O O O O O O Hf O Hf Hf O Hf Hf O O O O Hf Hf O O O Hf O O Hf O Hf Hf Hf O O O Hf O O O O Hf O O O O Pb Zr Zr O Pb O O O O O O O O O O Zr Zr Zr O Zr", "tags": "1110101001101010110001001000111010000111111011110110101010000101001110101111211111112121212222212212122212221221222111112111222111222211221221211111111111111111111111", "positions_angstrom": [[9.918, 0.542, 11.767], [6.318, 9.914, 10.06], [4.971, 6.988, 14.647], [6.634, 8.382, 7.313], [6.355, 6.157, 15.169], [3.826, 2.789, 8.628], [5.32, 0.688, 9.801], [9.465, 2.589, 8.081], [0.504, 2.255, 7.617], [9.383, 6.742, 10.829], [2.317, 5.733, 12.306], [0.215, 10.23, 7.574], [7.679, -0.049, 10.714], [9.564, 5.928, 5.893], [5.736, 8.764, 11.072], [0.152, 10.073, 5.939], [0.074, 3.017, 11.377], [8.216, 4.425, 10.612], [8.408, 1.641, 5.644], [4.251, 2.934, 7.088], [5.741, 6.997, 7.315], [1.619, 1.232, 12.593], [5.97, 5.375, 7.236], [7.142, 5.053, 6.172], [3.413, 7.77, 14.923], [5.689, 0.572, 5.906], [8.088, 7.968, 6.77], [10.138, 7.206, 8.204], [8.967, 3.054, 11.002], [5.045, 7.081, 12.988], [6.666, 4.635, 10.227], [8.391, 1.663, 7.279], [4.632, 2.212, 9.986], [6.766, 9.087, 8.755], [2.854, 0.858, 5.952], [1.548, 0.157, 5.279], [4.211, 0.313, 5.236], [1.239, 0.983, 9.84], [10.325, 7.537, 9.763], [7.968, 6.412, 13.172], [5.803, 3.275, 10.502], [4.997, 3.122, 16.469], [3.87, 7.049, 10.615], [4.683, 4.481, 6.789], [9.075, 9.803, 11.183], [5.271, 7.236, 11.418], [8.838, 8.749, 12.374], [9.063, 2.23, 9.594], [3.076, 2.492, 6.026], [7.907, 6.394, 14.818], [1.357, 7.159, 10.097], [6.43, 4.784, 8.671], [9.941, 9.104, 10.006], [9.149, 4.119, 7.684], [9.18, 7.151, 12.404], [2.651, 0.53, 7.562], [5.591, 8.494, 15.127], [9.586, 7.378, 6.67], [9.504, 0.503, 5.245], [8.792, 3.213, 5.245], [6.974, 1.133, 5.055], [3.619, 2.18, 11.212], [6.045, 9.573, 6.4], [0.68, 1.487, 11.314], [5.433, 1.809, 6.942], [8.686, 4.574, 6.19], [7.45, 0.202, 14.399], [6.576, 2.996, 16.654], [2.405, 7.044, 11.319], [1.196, 0.878, 8.196], [8.102, 2.488, 12.232], [10.424, 8.464, 5.773], [8.481, 7.843, 20.133], [1.509, 0.367, 16.439], [8.461, 2.586, 20.018], [6.719, 8.823, 19.587], [10.239, 1.246, 21.953], [1.511, 6.656, 18.4], [4.967, 7.834, 20.109], [5.153, 2.578, 20.004], [3.303, 4.233, 19.651], [8.673, 1.26, 18.424], [1.449, 1.69, 18.144], [9.887, 8.877, 16.227], [6.739, 5.025, 23.342], [10.009, 2.786, 17.862], [4.99, 8.977, 23.706], [2.975, 5.375, 17.812], [4.99, 7.609, 22.236], [2.894, 8.225, 17.862], [3.234, 3.775, 21.756], [6.738, 6.493, 21.947], [10.242, 3.775, 21.759], [10.238, 5.024, 23.345], [3.237, 1.246, 21.951], [4.714, 1.337, 18.406], [4.986, 3.728, 23.706], [1.491, 8.974, 23.708], [5.221, 10.266, 19.532], [10.238, 6.494, 21.952], [10.557, 5.293, 17.855], [1.491, 3.727, 23.718], [1.488, 0.917, 23.768], [8.488, 0.92, 23.767], [1.494, 8.087, 20.051], [8.485, 6.172, 23.765], [6.746, 3.773, 21.759], [4.99, 0.918, 23.76], [5.034, 5.15, 19.724], [4.989, 2.359, 22.235], [6.746, 9.022, 21.753], [8.381, 1.83, 14.047], [1.488, 7.609, 22.233], [1.488, 6.17, 23.766], [8.489, 7.611, 22.234], [10.336, 4.175, 16.169], [4.022, 5.542, 14.848], [4.684, 0.014, 16.753], [1.361, 5.289, 15.436], [8.211, 10.293, 19.653], [10.239, 10.271, 23.339], [3.437, 9.08, 19.629], [1.59, 2.941, 16.42], [3.111, 0.138, 14.426], [3.24, 6.495, 21.951], [6.741, 10.274, 23.338], [10.241, 9.023, 21.752], [1.367, 2.707, 19.994], [6.776, 4.228, 19.733], [8.499, 5.184, 19.937], [1.488, 2.362, 22.242], [8.491, 2.363, 22.24], [3.238, 10.27, 23.338], [8.494, 3.729, 23.717], [10.196, 2.374, 14.73], [10.528, 0.389, 18.892], [3.238, 5.023, 23.343], [6.742, 1.245, 21.948], [7.383, 2.951, 15.277], [4.99, 6.171, 23.768], [8.492, 8.977, 23.709], [3.272, 4.199, 16.141], [3.238, 9.022, 21.751], [1.073, 8.463, 15.314], [10.473, 6.856, 13.281], [8.457, 7.849, 15.396], [3.464, 10.277, 12.26], [3.051, 9.418, 16.041], [10.003, 9.094, 19.698], [6.743, 1.492, 17.456], [4.037, 4.073, 12.634], [3.256, 2.81, 18.192], [8.892, 5.247, 15.39], [2.884, 0.39, 18.88], [10.402, 8.061, 17.944], [8.869, 0.029, 16.686], [7.174, 3.97, 17.766], [6.207, 6.013, 10.928], [1.532, 5.374, 19.959], [2.223, 8.253, 12.384], [6.949, 8.735, 17.672], [6.597, 9.838, 16.057], [10.134, 4.166, 19.632], [1.766, 6.802, 14.105], [3.004, 3.076, 14.359], [1.704, 1.621, 14.684]]}, "run_times": ["melt and quench of 2 cells with the learned potential PET-MAD, 64 runs (166 atoms): 2,293 to 5,320 s each on 4 vCPUs (AMD EPYC, Intel Xeon).", "r²SCAN relaxation, 128 runs (166 atoms): 128 to 1,080 s each on 16 vCPUs (AMD EPYC, Intel Xeon).", "HSE06 single point, 4 runs (166 atoms): 468 to 737 s each on 16 vCPUs (AMD EPYC, Intel Xeon)."]}